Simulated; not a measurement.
{"film": "amorphous In–Zn oxide (In:Zn = 1:2)", "defect": "an oxygen vacancy", "method": "Plane-wave PAW DFT in VASP 6.6.1, with the potentials In_d, Ga_d_GW, Zn, O and H, at 450 eV, in a periodic amorphous cell of about 72 metal atoms, made self-consistent at the one k-point (¼, ¼, ¼). Each run begins with a rough one in PBEsol, which in a charged cell gives a BRMIX warning, as it starts from neutral atoms. Every run is a single point at a structure that r²SCAN relaxed in our DFT code, in a cell that a learned potential had quenched. A defect's structure is a minimum from a search about one site. It needn't be the lowest there, nor its charge the stable one. The cell has one defect for about 100 O, and a uniform background cancels any charge. Its O are matched to the perfect film's by the least movement, which also names any vacant site, and a distance from the defect is from the nearest of that site and its H. r²SCAN and LAK are meta-GGAs, and HSE06 is a screened hybrid. A quadrupole coupling, as NMR sees it, is C_Q = eQV_zz/h, where V_zz is the largest principal value in size of the electric field gradient at the nucleus, with the atoms at rest and no spin. η is that tensor's asymmetry, from 0 to 1, and near 1 the sign of C_Q means little. Q is 2.85783 for ²H, −25.58 for ¹⁷O, 772 for ¹¹⁵In, 107 for ⁷¹Ga and 122 for ⁶⁷Zn, in mb (Pyykkö, Mol. Phys. 116, 1328, 2018), the last good to 8%. The cores are frozen, so their polarisation is left out. The atoms described are any H, any hydroxyl's O, the nearest metal to any H on metal and, where electrons are trapped, the nearby metal or pair of metals whose spheres gain most s electrons in r²SCAN. Beside an H, those must also match the metals that hold the electrons in our DFT code. If that leaves no O or no metal, the most changed one is added, which is that within 4 Å whose 1s level the defect moves most, up or down. In, Ga and Zn count as bonded to O within 2.65, 2.35 and 2.5 Å, and to H within 2.45, 2.2 and 2.25, and H to O within 1.3.", "film's_making": "The film is modelled by 7 cubic, periodic and stoichiometric cells of 156 atoms, with no surface and no hydrogen of their own. A learned potential cooled each from a melt, at 10 K/ps from 1,900 to 700 K, at no pressure. 1 more of this film's cells was dropped for beginning to crystallise. r²SCAN relaxed the cells to zero pressure, though a cube keeps a shear stress of about 1 GPa, and aged them: it put a vacancy (neutral, and +2) or a proton at each O, or a hydride beside each metal atom, relaxed, undid that and relaxed again, and kept any form that was over 0.04 eV lower with no O–O or metal–metal bond. A wider search can still find lower ones. A sputtered or ALD film isn't made so, and its structure may differ.", "known_errors": "Against PySCF's r²SCAN with all electrons in 11 small molecules, the gradients at In, Ga and Zn were on average 10 to 12% too small with the usual potentials, and 2 to 4% with semicore ones, which free the next s and p shells. With either they were about 4% too small at O, and 3% too large at H. In four cells of amorphous InGaZnO₄, semicore potentials raised In's by 10%, Ga's by 9% and Zn's by 4%. No value here is corrected for that. In five defects' cells with the usual potentials, a cutoff of 600 eV or four k-points moved an element's in r²SCAN by under 1% on average. No larger cell was tried, and no second code has repeated a film.", "lab_check": "Against seven measured couplings of Zn, Ga and O in crystalline oxides and hydroxides, r²SCAN's median miss was 20%, which misses our bar of 15%, LAK's 20% and HSE06's 18%. r²SCAN's were 20 to 26% too small at three Ga, 43% at the one Zn, and up to 17% too large at three O. With semicore potentials, which we tried afterwards, its median miss was 18%. We found none at In or H, or in a film.", "series": "Quadrupole couplings: oxygen vacancies in amorphous In–Zn oxide (In:Zn = 1:2)", "cell": {"name": "cell 5, site 127", "atoms_with_no_defect": "In24 Zn48 O84", "side_Å": 12.48, "film's_density_g/cm³": 6.17}, "charge": "+2", "metals_about_the_vacant_site_in_the_perfect_film": "Zn4", "atoms_within_4_Å_of_the_defect_or_described_below,_by_their_numbers_in_this_cell,_xyz_in_Å": "the vacant site: 0.00 0.00 0.00; Zn 34: -1.07 -0.42 1.66; Zn 28: -1.24 0.91 -1.41; O 102: -1.93 0.80 0.29; Zn 69: 1.39 1.85 -0.07; Zn 67: 0.30 -1.92 -1.56; O 129: -1.26 -0.96 -2.09; O 91: 2.14 -1.20 -1.50; O 97: -0.45 1.23 2.57; O 143: -0.03 3.05 0.20; O 110: 0.04 -2.06 2.31; O 151: 2.38 1.54 1.55; O 123: 2.34 1.75 -1.69; Zn 61: 3.16 -0.23 1.39; O 94: -0.65 1.70 -3.01; O 93: 0.69 -3.45 -0.36; In 10: -1.69 2.70 1.60; O 106: -2.68 -1.41 2.28; Zn 57: 1.18 2.27 2.97; O 107: 2.95 -2.13 1.48; Zn 63: -3.87 0.71 0.34; Zn 66: 3.67 0.26 -1.53", "about_this_form": ["The film doesn't go back once this defect is undone, so its changes include a lasting rearrangement."], "nuclei": [{"nucleus": "¹⁷O of atom 143", "is": "the most changed O within 4 Å", "neighbours_(and_how_many_O_each_metal_has)": "Zn at 1.88 Å (3 O), Zn at 1.99 Å (4 O), Zn at 2.14 Å (4 O), In at 2.20 Å (6 O)", "from_the_defect_Å": 3.05, "in_the_perfect_film": "Zn at 1.96 Å (4 O), Zn at 1.97 Å (4 O), Zn at 2.07 Å (4 O), In at 2.21 Å (6 O)", "moved_from_there_Å": 0.16, "in_the_perfect_film_in_r²SCAN": {"C_Q_MHz": -1.87, "η": 0.81}, "C_Q_MHz": {"r²SCAN": -1.82, "LAK": -1.76, "HSE06": -1.91}, "η": {"r²SCAN": 0.7, "LAK": 0.65, "HSE06": 0.7}}, {"nucleus": "⁶⁷Zn of atom 69", "is": "the most changed metal within 4 Å", "neighbours": "O at 1.87, 1.88 and 1.93 Å; nearest metal Zn at 2.88 Å", "from_the_defect_Å": 2.32, "in_the_perfect_film": "O at 1.95, 1.96, 1.96 and 2.01 Å; nearest metal Zn at 2.86 Å", "moved_from_there_Å": 0.35, "in_the_perfect_film_in_r²SCAN": {"C_Q_MHz": 7.1, "η": 0.47}, "C_Q_MHz": {"r²SCAN": 53.7, "LAK": 54.7, "HSE06": 54.5}, "η": {"r²SCAN": 0.19, "LAK": 0.19, "HSE06": 0.21}}], "other_atoms_within_4_Å": {"columns": "the atom (and its neighbours), its distance from the defect in Å, C_Q in MHz in the perfect film in r²SCAN, the same here in r²SCAN, LAK and HSE06, and η here in r²SCAN", "rows": ["Zn 34 (4 O) 2.01 19.5 25.8 26.3 26.1 0.39", "Zn 28 (3 O, was 4 O) 2.09 26.2 52.8 53.4 53.7 0.61", "O 102 (InZn3) 2.11 -1.28 2.57 2.48 2.55 0.15", "Zn 67 (4 O) 2.49 16.7 -21.2 -21.4 -22.3 0.90", "O 129 (In2Zn2) 2.63 -1.57 -1.92 -1.79 -1.95 0.51", "O 91 (InZn3) 2.88 2.05 1.70 1.53 1.82 0.24", "O 97 (In2Zn2) 2.89 2.62 -2.11 -2.01 -2.08 0.64", "O 110 (In2Zn2) 3.09 -2.18 -2.48 -2.35 -2.60 0.35", "O 151 (Zn4) 3.23 2.08 -1.68 -1.62 -1.69 0.37", "O 123 (In2Zn2) 3.38 -1.72 -1.97 -1.90 -2.02 0.56", "Zn 61 (4 O) 3.46 -24.0 -23.2 -23.4 -24.4 0.26", "O 94 (In3Zn) 3.52 -1.92 -2.51 -2.43 -2.56 0.64", "O 93 (InZn3) 3.54 -1.49 -1.65 -1.52 -1.68 0.74", "In 10 (6 O) 3.56 234 -221 -218 -234 0.89", "O 106 (InZn3) 3.78 3.23 -3.04 -2.87 -3.20 0.74", "Zn 57 (4 O) 3.92 17.4 19.2 19.5 19.5 0.25", "O 107 (In3Zn) 3.92 -1.96 1.75 1.63 1.78 0.81", "Zn 63 (4 O) 3.95 42.1 22.1 22.5 22.5 0.79", "Zn 66 (4 O) 3.98 16.1 17.3 17.8 17.9 0.96"]}, "run_times": ["r²SCAN ground state, with core levels and field gradients, in VASP, 2 runs (155 to 156 atoms): 463 to 573 s each on 16 vCPUs (AMD EPYC, Intel Xeon).", "LAK ground state, with core levels and field gradients, in VASP (155 atoms): 480 s on 16 vCPUs (Intel Xeon).", "HSE06 ground state, with core levels and field gradients, in VASP (155 atoms): 2,214 s on 16 vCPUs (AMD EPYC)."]}